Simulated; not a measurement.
{"formula": "Bi2Ir2O7", "space_group": "Fd-3m", "property": "electron–phonon coupling and superconductivity", "method": {"name": "An attempt at harmonic phonons and their coupling to the electrons by linear response in r²SCAN, without spin–orbit coupling", "program": "dft", "known_error": "In our tests, several metals that have been made had an imaginary phonon in PBEsol, and of the 48 that didn't, three had one in r²SCAN."}, "values": {"electron_phonon_coupling_lambda": null, "superconducting_temperature_K": null}, "structure": {"origin_choice": 2, "cell": {"a": 10.333}, "sites": [["Bi", "16c", 0, 0, 0], ["Ir", "16d", 0.5, 0.5, 0.5], ["O", "8a", 0.125, 0.125, 0.125], ["O", "48f", 0.4191, 0.125, 0.125]], "relaxed_in": "r²SCAN", "starting_structure": "a calculated one from the Materials Project"}, "measured": ["The measured Sommerfeld coefficient is 16 mJ/K² per mole of formula units, in zero field, from 0.05 to 4 K, from the heat capacity, on a single crystal (Qi et al., arXiv:1201.0538, 2012).", "A measured coefficient includes the enhancement of the electrons' mass by phonons and by spin fluctuations."], "ground_state": {"method": "r²SCAN", "program": "dft", "energy_above_hull_meV_per_atom": 0, "magnetic_order": "none"}, "notes_on_the_results": {"notes": ["No value is given. In r²SCAN it has an imaginary harmonic phonon, of 1.6i meV at q = (0.5, 0.5, 0.5) in the reciprocal axes of the cell that is given, which is small enough to be an error of the meshes or the functional. In that phonon, Bi has 91% of the atoms' mean square displacement. Of the mean square motion between Bi and its nearest neighbours (O), nearly all is across the bonds. There were 2 runs, in which the phonons' mesh, the k-points and the Fermi surface's mesh stood for supercells of the following widths. At 15, 29 and 88 Å, a calculated phonon was imaginary, at 1.6i meV. At 15, 44 and 88 Å, the same happened. Spin–orbit coupling is left out, which may matter with Bi and Ir."]}, "run_times": {"this_property": ["r²SCAN single point, 2 runs (22 atoms): 9 s (4×4×4 k-mesh) and 16 s (7×7×7 k-mesh) on 4 vCPUs (AMD EPYC).", "r²SCAN relaxation (22 atoms, 5×5×5 k-mesh, 3 steps): 9 s on 16 vCPUs (AMD EPYC).", "r²SCAN DFPT electron–phonon coupling with its ground state, Boltzmann resistivity and Eliashberg equations, stopped early after an imaginary phonon, 2 runs (22 atoms, 2×2×2 q-mesh): 26 min (4×4×4 k-mesh) and 51 min (6×6×6 k-mesh) on 60 vCPUs (Intel Xeon).", "Together these used 77 vCPU-hours."]}}